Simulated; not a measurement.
{"formula": "C5H5Br2N", "space_group": "Pca2_1", "property": "effective masses", "method": {"name": "r²SCAN+rVV10 without spin–orbit coupling or phonons, as the bare bands' conductivity masses, averaged over each edge's carriers at 300 K", "program": "The DFT code and BoltzTraP2 26.3.1"}, "notes": ["A carrier's mass is the harmonic mean over directions.", "The distance to the next band is the least at one k-point, among the states within 0.1 eV of the edge.", "Values are capped at 50 mₑ. A heavier mass is only rough, and the interpolation's noise can make it far too light.", "The remaining notes are on the crystal's structure and ground state.", "In a crystal of molecules, the gap in r²SCAN+rVV10 was typically 35 to 45% narrower than by G₀W₀ in our tests."], "structure": {"cell": {"a": 14.057, "b": 4.503, "c": 10.609}, "sites": [["C", "4a", 0.0689, 0.1369, 0], ["C", "4a", 0.1297, 0.9226, 0.0456], ["C", "4a", 0.1325, 0.0903, 0.7964], ["C", "4a", 0.194, 0.7927, 0.9626], ["C", "4a", 0.1965, 0.878, 0.8369], ["H", "4a", 0.019, 0.3653, 0.847], ["H", "4a", 0.0174, 0.254, 0.0571], ["H", "4a", 0.1256, 0.8604, 0.144], ["H", "4a", 0.2436, 0.6239, 0.9943], ["H", "4a", 0.2473, 0.7796, 0.7729], ["N", "4a", 0.0714, 0.2129, 0.8778], ["Br", "4a", 0.1006, 0.3593, 0.326], ["Br", "4a", 0.1256, 0.2163, 0.6275]], "relaxed_in": "r²SCAN+rVV10", "starting_structure": "a measured one from the Crystallography Open Database"}, "values": {"electron_mass_mₑ": 7.0, "electron_masses_by_direction_mₑ": {"along c": 3.0, "along b": 18, "along a": 27}, "electron_density_of_states_mass_mₑ": 6.9, "effective_density_of_conduction_states_at_300_K_per_cm3": 4.5e+20, "conduction_bottom_at": "Γ", "distance_to_the_next_conduction_band_eV": 0.0, "hole_mass_mₑ": 4.5, "hole_masses_by_direction_mₑ": {"along b": 1.6, "along a": 32, "along c": "over 50"}, "hole_density_of_states_mass_mₑ": 7.7, "effective_density_of_valence_states_at_300_K_per_cm3": 5.4e+20, "valence_top_at": "Γ", "distance_to_the_next_valence_band_eV": 0.0}, "ground_state": {"method": "r²SCAN+rVV10", "program": "dft", "energy_above_hull_meV_per_atom": 233, "magnetic_order": "none"}, "notes_on_the_results": {"notes": ["Holes, whose edge lies at Γ: 1.61 mₑ along b, 31.9 along a and 62 along c, with a harmonic mean of 4.48. Their density-of-states mass, with all bands and valleys, is 7.72 mₑ. At the edge's own wavevector, the next band lies 0.04 eV lower. Among the states within 0.1 eV of the edge, that vertical distance falls to zero."], "on_the_method": {"known_error": "We have no test on crystals of molecules or on bands as narrow as its electrons' and holes', whose masses depend strongly on the functional, and whose real carriers often hop as small polarons."}}, "run_times": {"this_property": ["r²SCAN+rVV10 single point with band energies, 5 runs (52 atoms, 16 k-points): from 25 s (bands at 24 k-points) to 3.3 min (bands at 320 k-points) on 16 vCPUs, summing to 6.6 min.", "BoltzTraP2, band interpolation and Boltzmann transport (52 atoms, 16 bands, 333 irreducible k-points): 4 s on 4 vCPUs (AMD EPYC).", "Together these used 1.8 vCPU-hours."]}}